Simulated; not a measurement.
{"formula": "Ba2SmMoO6", "space_group": "P-1", "property": "band gap and magnetic moments under pressure", "method": {"name": "r²SCAN+U (U = 2.7 eV on Mo), from cells of slightly less and more volume with the shape and atoms relaxed, at 0 K", "program": "our DFT code", "known_error": "In our tests of r²SCAN on nine mostly stiff crystals without moments, the gap's dE/d ln V was on average 1.0 eV from the measured one and its dE/dP 7 meV per GPa, though a soft crystal's error per GPa can be many times that, and those tests say nothing of a magnet's slopes; none of those tests used our PAW files with 4f in the core."}, "notes": ["The remaining notes are on the crystal's structure and ground state.", "Sm is calculated as trivalent, with its 4f electrons held in the core, so their moment and levels are left out. Its PAW file is pslibrary's, regenerated with an added f projector that was set by agreement with VASP.", "Sm's empty 4f level may really lie below the conduction band, and narrow the gap.", "The gap in r²SCAN+U may be too narrow, but a U on Mo or W can also open a gap in a crystal that is really a metal.", "r²SCAN+U can choose the wrong magnetic order, or give one to a crystal that really has none.", "A U can give moments to a compound with one d electron that really has none, as it does the metal SrVO₃, and VO₂, whose ions really pair.", "With a U, an order of the d orbitals can distort a crystal far more than it really does."], "caution": "Some of these results are doubtful; see the notes after them.", "values": {"gap_slope_with_pressure_meV_per_GPa": null, "gap_slope_with_log_volume_eV": null, "least_direct_gap_slope_with_log_volume_eV": null, "log_moment_slope_with_log_volume": null, "hydrostatic_bulk_modulus_GPa": null}, "structure": {"cell": {"a": 5.965, "b": 5.979, "c": 6.001, "alpha": 119.13, "beta": 119.22, "gamma": 91.1}, "sites": [["Ba", "2i", 0.2486, 0.746, 0.496], ["Sm", "1a", 0, 0, 0], ["Mo", "1e", 0.5, 0.5, 0], ["O", "2i", 0.23, 0.6976, 0.0008], ["O", "2i", 0.2737, 0.2768, 0.5314], ["O", "2i", 0.3019, 0.2303, 0.9835]], "relaxed_in": "r²SCAN+U (U = 2.7 eV on Mo)", "starting_structure": "a measured one from the Crystallography Open Database"}, "ground_state": {"method": "r²SCAN+U", "program": "our DFT code", "energy_above_hull_meV_per_atom": 0, "band_gap_eV": 0.94, "magnetic_order_without_4f_moments": "antiferromagnetic"}, "notes_on_the_results": {"notes": ["Under pressure the cell's shape doesn't follow smoothly, so the numbers that follow may be far off, and don't count as results. With 2% less and more volume (steps of 0.02 in ln V), and the shape and atoms relaxed, in the same magnetic order, the pressure changes by +2.98 and −2.72 GPa, which is a bulk modulus of 142 GPa. Each 1% of volume changes a by 0.37%, b by 0.24% and c by 0.37%, and the angles too. The r²SCAN+U gap changes by −17 meV when squeezed and by +24 meV when stretched, so dE/d ln V is 1.03 eV and dE/dP is −7.2 meV per GPa. The least direct gap changes by +17 meV when squeezed and by −8 meV when stretched. Those make no single slope. The squeezed side alone gives a dE/d ln V of −0.84 eV and the stretched side −0.41, and neither counts as a result. The integral of the spin density's size, which is 0.11 μB per atom, changes by −0.85% when squeezed and by +0.80% when stretched, so d ln m/d ln V is 0.41.", "Its elastic constants didn't settle whether the structure is mechanically stable, and these results are for it with its symmetry kept.", "The remaining notes are on the crystal's structure and ground state.", "The crystal's relaxation began in space group Fm-3m with 10 atoms in the primitive cell, and didn't keep that symmetry."]}, "run_times": {"this_property": ["Our DFT code, r²SCAN+U relaxation in a fixed cell, 11 runs (20 atoms, 120 k-points, spin-polarised): from 36 s (1 step) to 3.4 min (9 steps) on 16 vCPUs (AMD EPYC), summing to 25 min.", "Our DFT code, r²SCAN+U single point with band energies, 3 runs (20 atoms, 120 k-points, bands at 36 k-points, spin-polarised): 34 to 44 s each on 16 vCPUs (AMD EPYC), summing to 1.9 min.", "Together these used 7.2 vCPU-hours."]}}